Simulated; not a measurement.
{"material": "Pm-3m MgAu(110) on I4₁/amd Sn(100)", "family": "joints between two conductors", "design": {"substrate": "Sn", "film": "MgAu", "fit": 1}, "method": "One abrupt interface between two stoichiometric slabs in vacuum, at 0 K, with the film strained to the substrate. Indices are on the axes of each space group's standard setting. Each crystal was relaxed beforehand in r²SCAN+rVV10 in VASP. The learned potential PET-MAD ranked its faces and endings, and with D3 chose the arrangement, and but for magnetic metals and some other magnets set the film's thinning and inner displacements and each slab's far face, which DFT holds as they are. r²SCAN+rVV10 in our DFT code (PAW, 480 eV, dipole correction) relaxed up to 6 Å on each side of the interface, and the same atoms of each slab alone, for up to three pairs of endings. The values are those of the pair with the highest work of separation less the cost of its two cuts, which is the potential's less what the bare slabs gain in DFT.", "check_against_measurements": {"summary": "The works were compared with published values for 30 pairs. The 6 pairs of solid elements, whose values rest on estimated surface energies, were 0.27 J/m² off (root mean square), but the 24 of a metal on a carbide, nitride or boride, mostly measured as liquid drops and then raised by 28% (the median by which the solid metals' calculated surface energies exceed their liquids' measured surface tensions), were 1.3 J/m² too high on average, and their differences hardly beat predicting none (1.15 against 1.26 J/m²). The work functions of 41 faces, nearly all of elements, were 0.31 eV off, and 0.11 eV too low on average. Works between other compounds, and the distance, are unchecked. About a fifth of the library was added after this comparison: most of its magnets, ordered alloys and semimetals, every crystal of over 24 atoms, and those with Pr, Nd or a noble gas.", "properties": {"work of separation": {"bar": "missed, with an error in a change of 1.18 J/m², against a bar of 0.45 and 1.44 for predicting no change", "least_change_taken_as_resolved": "1.45 J/m²"}, "contact potential": {"bar": "missed, with an error in a change of 0.41 eV, against a bar of 0.30 and 0.82 for predicting no change", "least_change_taken_as_resolved": "0.45 eV"}}}, "warnings": ["Nothing tests how far the two crystals would react in time, or whether this interface could be grown. Other faces, endings or oxygen contents can give very different values."], "substrate": {"formula": "Sn", "space_group": "I4_1/amd", "lattice_lengths_A": [5.836, 5.836, 3.185], "face": "(100)", "cells_in_the_ending": 1, "outer_planes_before_relaxing": "Sn₂, Sn₂ at 2.9 Å", "bare_work_function_eV": 4.11}, "film": {"formula": "MgAu", "space_group": "Pm-3m", "lattice_lengths_A": [3.253, 3.253, 3.253], "face": "(110)", "cells_in_the_ending": 1, "outer_planes_before_relaxing": "MgAu, MgAu at 2.3 Å", "on_the_relaxed_bare_face": "each element's outermost atom lies at a depth of 0.0 Å for Mg and 0.1 Å for Au", "note": "The lattice lengths are the unstrained crystal's, and the bare levels the strained film's.", "bare_work_function_eV": 4.08}, "fit": "6 cells of MgAu(110) on 5 of Sn(100), with [1-11] along [010], in 93.0 Å² and 100 atoms; the film is strained by +3.6% and −0.1% in the plane and −1.0% along its normal", "values": {"work_of_separation_J_per_m2": 1.31, "shortest_distance_across_A": 2.76, "contact_potential_eV": -0.03}, "standard_errors": {}, "definitions": {"work_of_separation_J_per_m2": "The energy to part the interface into two relaxed slabs, with the film still strained.", "shortest_distance_across_A": "The shortest distance between an atom of the substrate and one of the film.", "contact_potential_eV": "The film's work function less the substrate's, on the bare faces that join."}, "search": ["the learned potential PET-MAD, with D3's dispersion, relaxed 32 placings, and has a work of separation of 1.49 J/m² for this one", "Sn ends, before relaxing and in one cell of its face, in Sn₂, Sn₂ at 2.9 Å", "MgAu ends, before relaxing and in one cell of its face, in MgAu, MgAu at 2.3 Å"], "other_endings": [], "bonding": "shortest distance across 2.76 Å (Au–Sn, the film's atom first); contacts within 1.17 times their covalent radii and 0.7 Å of both atoms' shortest: Au–Sn 10.8 per nm² at 2.76–3.16 Å, Mg–Sn 8.6 per nm² at 2.98–3.18 Å", "structure": {"cell_A": [[0.0, 5.836, 0.0], [-15.926, 0.0, 0.0], [0.0, 0.0, 33.6]], "symbols": "Sn Sn Sn Sn Sn Sn Sn Sn Sn Sn Sn Sn Sn Sn Sn Sn Sn Sn Sn Sn Sn Sn Sn Sn Sn Sn Sn Sn Sn Sn Sn Sn Sn Sn Sn Sn Sn Sn Sn Sn Mg Au Mg Au Mg Au Mg Au Mg Au Mg Au Mg Au Mg Au Mg Au Mg Au Mg Au Mg Au Mg Au Mg Au Mg Au Mg Au Mg Au Mg Au Mg Au Mg Au Mg Au Mg Au Mg Au Mg Au Mg Au Mg Au Mg Au Mg Au Mg Au Mg Au", "substrate_atoms": 40, "positions_from_the_learned_potential_A": [[-9.99, 2.92, 6.66], [-13.18, 0.0, 6.7], [-11.79, 5.84, 9.42], [-11.32, 2.92, 9.4], [-10.22, 2.92, 12.37], [-12.87, 0.01, 12.31], [-12.09, 5.71, 15.21], [-11.19, 2.82, 15.29], [-6.81, 2.92, 6.66], [-9.99, 0.0, 6.7], [-8.61, 5.84, 9.42], [-8.13, 2.92, 9.4], [-7.04, 2.93, 12.32], [-9.69, 0.0, 12.33], [-8.9, 0.07, 15.24], [-7.86, 2.92, 15.24], [-3.62, 2.92, 6.66], [-6.81, 0.0, 6.7], [-5.42, 5.84, 9.42], [-4.95, 2.92, 9.4], [-3.84, 2.91, 12.27], [-6.51, 0.01, 12.39], [-5.54, 0.08, 15.31], [-4.66, 3.02, 15.14], [-0.44, 2.92, 6.66], [-3.62, 0.0, 6.7], [-2.24, 5.84, 9.42], [-1.76, 2.92, 9.4], [-0.71, 2.92, 12.36], [-3.37, 5.84, 12.24], [-2.34, 5.68, 15.01], [-1.57, 2.75, 15.41], [-13.18, 2.92, 6.66], [-0.44, 0.0, 6.7], [-14.98, 5.84, 9.42], [-14.5, 2.92, 9.4], [-13.34, 2.92, 12.2], [-0.09, 0.0, 12.35], [-15.16, 0.18, 15.39], [-14.42, 3.07, 14.95], [-11.03, 0.6, 26.94], [-11.03, 3.52, 26.81], [-9.7, 2.55, 24.63], [-12.36, 1.58, 24.63], [-11.02, 0.61, 22.36], [-11.02, 3.52, 22.36], [-9.66, 2.52, 20.12], [-12.36, 1.6, 20.1], [-10.98, 0.64, 17.85], [-11.01, 3.53, 17.99], [-13.68, 2.55, 26.94], [-13.68, 5.46, 26.81], [-12.35, 4.5, 24.63], [-15.01, 3.52, 24.63], [-13.68, 2.55, 22.36], [-13.68, 5.47, 22.36], [-12.37, 4.51, 20.12], [-15.0, 3.51, 20.0], [-13.62, 2.5, 17.78], [-13.6, 5.45, 17.83], [-3.07, 0.6, 26.94], [-3.07, 3.52, 26.81], [-1.74, 2.55, 24.63], [-4.39, 1.58, 24.63], [-3.06, 0.61, 22.36], [-3.06, 3.52, 22.36], [-1.75, 2.59, 20.07], [-4.38, 1.54, 20.09], [-3.13, 0.64, 17.78], [-3.16, 3.51, 17.8], [-0.41, 4.49, 26.94], [-0.41, 1.57, 26.81], [-15.01, 0.6, 24.63], [-1.74, 5.47, 24.63], [-0.41, 4.5, 22.36], [-0.41, 1.58, 22.36], [-14.99, 0.59, 20.08], [-1.73, 5.51, 20.02], [-0.43, 4.49, 17.77], [-0.4, 1.58, 17.89], [-5.72, 2.55, 26.94], [-5.72, 5.46, 26.81], [-4.39, 4.5, 24.63], [-7.05, 3.52, 24.63], [-5.71, 2.55, 22.36], [-5.71, 5.47, 22.36], [-4.34, 4.47, 20.12], [-7.01, 3.6, 20.09], [-5.78, 2.53, 17.85], [-5.75, 5.47, 18.03], [-8.37, 4.49, 26.94], [-8.37, 1.57, 26.81], [-7.04, 0.6, 24.63], [-9.7, 5.47, 24.63], [-8.37, 4.5, 22.36], [-8.37, 1.58, 22.36], [-7.08, 0.66, 20.14], [-9.72, 5.41, 20.07], [-8.37, 4.48, 17.84], [-8.37, 1.56, 17.83]], "relaxed_positions_A": [[-9.99, 2.92, 6.66], [-13.18, 0.0, 6.7], [-11.79, 5.84, 9.42], [-11.32, 2.92, 9.4], [-10.22, 2.92, 12.4], [-12.91, 0.01, 12.29], [-12.01, 5.75, 15.14], [-11.26, 2.87, 15.29], [-6.81, 2.92, 6.66], [-9.99, 0.0, 6.7], [-8.61, 5.84, 9.42], [-8.13, 2.92, 9.4], [-7.04, 2.93, 12.32], [-9.7, 0.01, 12.34], [-8.76, 0.05, 15.21], [-7.94, 2.95, 15.22], [-3.62, 2.92, 6.66], [-6.81, 0.0, 6.7], [-5.42, 5.84, 9.42], [-4.95, 2.92, 9.4], [-3.83, 2.91, 12.26], [-6.52, 0.01, 12.4], [-5.48, 0.06, 15.3], [-4.73, 3.0, 15.09], [-0.44, 2.92, 6.66], [-3.62, 0.0, 6.7], [-2.24, 5.84, 9.42], [-1.76, 2.92, 9.4], [-0.71, 2.92, 12.4], [-3.39, 5.82, 12.23], [-2.33, 5.69, 15.01], [-1.63, 2.76, 15.39], [-13.18, 2.92, 6.66], [-0.44, 0.0, 6.7], [-14.98, 5.84, 9.42], [-14.5, 2.92, 9.4], [-13.33, 2.93, 12.19], [-0.1, 0.0, 12.39], [-15.1, 0.14, 15.36], [-14.41, 3.03, 14.94], [-11.03, 0.6, 26.93], [-11.03, 3.51, 26.8], [-9.7, 2.55, 24.63], [-12.36, 1.57, 24.62], [-11.03, 0.6, 22.36], [-11.03, 3.52, 22.36], [-9.65, 2.5, 20.12], [-12.35, 1.59, 20.09], [-10.98, 0.6, 17.84], [-11.01, 3.48, 17.99], [-13.69, 2.54, 26.93], [-13.68, 5.46, 26.8], [-12.36, 4.49, 24.63], [-15.01, 3.52, 24.62], [-13.68, 2.55, 22.36], [-13.68, 5.47, 22.36], [-12.39, 4.51, 20.12], [-15.02, 3.52, 20.02], [-13.64, 2.52, 17.79], [-13.61, 5.46, 17.81], [-3.07, 0.6, 26.93], [-3.07, 3.51, 26.8], [-1.74, 2.55, 24.63], [-4.39, 1.57, 24.62], [-3.06, 0.6, 22.36], [-3.06, 3.52, 22.36], [-1.75, 2.57, 20.07], [-4.4, 1.55, 20.09], [-3.11, 0.64, 17.79], [-3.15, 3.52, 17.78], [-0.41, 4.49, 26.93], [-0.41, 1.57, 26.8], [-15.01, 0.6, 24.63], [-1.74, 5.46, 24.62], [-0.41, 4.49, 22.36], [-0.41, 1.58, 22.36], [-15.0, 0.59, 20.07], [-1.73, 5.49, 20.03], [-0.43, 4.49, 17.76], [-0.41, 1.59, 17.87], [-5.72, 2.54, 26.93], [-5.72, 5.46, 26.8], [-4.39, 4.49, 24.63], [-7.05, 3.52, 24.62], [-5.72, 2.55, 22.36], [-5.72, 5.47, 22.36], [-4.34, 4.46, 20.12], [-7.01, 3.61, 20.08], [-5.78, 2.54, 17.84], [-5.74, 5.49, 18.02], [-8.38, 4.49, 26.93], [-8.38, 1.57, 26.8], [-7.05, 0.6, 24.63], [-9.7, 5.46, 24.62], [-8.37, 4.49, 22.36], [-8.37, 1.58, 22.36], [-7.1, 0.66, 20.13], [-9.73, 5.39, 20.07], [-8.37, 4.47, 17.84], [-8.37, 1.56, 17.78]], "largest_force_eV_per_A": 0.07}, "run_times": ["structure search with the learned potential PET-MAD and D3 (100 atoms): 92 s on 16 vCPUs (AMD EPYC).", "r²SCAN+rVV10 relaxation of a slab in our DFT code, 3 runs (40 to 100 atoms): 47 to 255 s each on 16 vCPUs (AMD EPYC).", "r²SCAN+rVV10 single point of a slab in our DFT code, 3 runs (40 to 100 atoms): 25 to 168 s each on 16 vCPUs (AMD EPYC)."]}